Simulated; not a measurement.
{"formula": "NaCaBiF6", "space_group": "P3", "property": "refractive index and optical absorption", "method": {"name": "r²SCAN by independent particles, moved to HSE06's gap, without excitons, local fields, phonons or spin–orbit coupling", "program": "dft", "known_error": "In our tests on 54 crystals with direct gaps over 1.2 eV, it missed the refractive index measured below the gap by 3% on average, while Abbe numbers were about a quarter too high, and absorption near the edge was often only half the measured."}, "notes": ["If p, d or f levels of Bi form a band edge, spin–orbit coupling mixes them, which can shrink the spread between polarisations.", "The onsets share the error of HSE06's gap. In our tests on 56 compounds of Tl, Pb or Bi, HSE06 without spin–orbit coupling missed the measured gap by 0.5 eV on average, and was usually too wide.", "The remaining notes are on the crystal's structure and ground state.", "Without spin–orbit coupling, the gap in r²SCAN of a compound of Pb, Bi or Po can be far wider than the real one, as it is in PbTe and Bi₂Te₃.", "With spin–orbit coupling a gap in r²SCAN is usually too narrow, so it needn't be nearer the real one than the gap without."], "caution": "Some of these results are doubtful; see the notes after them.", "structure": {"cell": {"a": 6.03, "c": 3.659}, "sites": [["Na", "1a", 0, 0, 0], ["Ca", "1b", "1/3", "2/3", 0.2523], ["Bi", "1c", "2/3", "1/3", 0.7309], ["F", "3d", 0.0817, 0.6942, 0.7483], ["F", "3d", 0.3884, 0.084, 0.2428]], "relaxed_in": "r²SCAN", "starting_structure": "a calculated one, made by putting other elements into a structure from the Materials Project or the Crystallography Open Database and relaxing it with the learned potential PET-OMat"}, "values": {"refractive_index_at_long_wavelengths": 1.64, "electronic_permittivity": 2.69, "refractive_index_at_589_nm": 1.66, "birefringence_at_long_wavelengths": 0.008, "birefringence_at_589_nm": 0.008, "abbe_number": 51, "onset_of_direct_absorption_at_1_per_μm_eV": 6.98, "onset_above_band_gap_eV": 0.47, "onset_of_direct_absorption_at_10_per_μm_eV": 7.01, "direct_absorption_at_589_nm_per_μm": 0, "efficiency_of_an_ideal_solar_cell_0.5_μm_thick_by_direct_absorption_percent": 0.0}, "ground_state": {"method": "r²SCAN", "program": "dft", "energy_above_hull_meV_per_atom": 0, "magnetic_order": "none"}, "notes_on_the_results": {"notes": ["Every transition is moved up by 0.96 eV, which makes the least direct gap 6.98 eV, as in HSE06. The band gap in HSE06 is 6.51 eV, and without phonons nothing is absorbed between the two.", "The transition across r²SCAN's least direct gap, at M, is allowed: its Kane energy 2|p|²/m is 3.24 eV, as a mean over polarisations (4.9 across c and 0.00 along c).", "Some polarisation reaches 1 per μm at 6.98 eV, and at 7.24 eV all of them do, a spread of 0.27 eV. By axis, it is first reached at 6.98 eV across c and 7.24 eV along c.", "Up to 14 eV, the mean ε₂, smoothed by 0.1 eV, has peaks of 3.4 at 7.8 eV, 4.5 at 8.6 eV, 3.1 at 9.6 eV and 2.3 at 12.1 eV.", "Spin–orbit coupling, which is left out, narrows the least direct gap by 1.20 eV, and may move the onsets by as much."]}, "run_times": {"this_property": ["HSE06 single point with band energies (9 atoms, 45 k-points, bands at 4 k-points): 14 s on 16 vCPUs (AMD EPYC).", "r²SCAN single point with independent-particle optics (9 atoms, 162 k-points, 71 bands, k·p interpolation between the k-points): 43 s on 4 vCPUs (Intel Xeon).", "r²SCAN single point with independent-particle optics (9 atoms, 162 k-points, 1 k-point for the optics, 24 empty bands): 19 s on 4 vCPUs (Intel Xeon).", "Together these used 7.9 vCPU-minutes."]}}